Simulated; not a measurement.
{"formula": "Ru4AlSi3", "space_group": "I4/mmm", "property": "Bader charges", "method": {"name": "r²SCAN, with Bader's analysis of the density", "program": "our DFT code", "known_error": "In our tests on over 100 crystals, our DFT code's and VASP's mean charges of an element differed by 0.01 e in the median, and by about 0.3 e at most, in perchlorates, where our DFT code's match a calculation with all the electrons."}, "notes": ["Sites are numbered by element in the order of the structure's list, and are given only where an element's atoms differ by 0.05 e or more.", "A Bader charge is not an oxidation state: in a salt it's usually smaller, and in an alloy it also counts how the atoms share the space.", "Our own script averages the atoms' charges, and gives any maximum of the density on a bond between two like atoms of a non-metal or metalloid to those atoms.", "Electrons between the atoms, as in an electride, count as an atom's unless the density has a maximum there."], "caution": "The crystal's structure or ground state is in some doubt; see the notes after the results.", "structure": {"cell": {"a": 4.127, "c": 11.706}, "sites": [["Ru", "8g", 0, 0.5, 0.128], ["Al", "2a", 0, 0, 0], ["Si", "2b", 0, 0, 0.5], ["Si", "4e", 0, 0, 0.2474]], "relaxed_in": "r²SCAN", "starting_structure": "a calculated one from the Alexandria database"}, "values": {"mean_charges_e": {"Ru": -1.13, "Al": 2.21, "Si": 0.76}, "charges_of_unlike_sites_e": {"Si1": 0.6, "Si2": 0.85}, "mean_basin_volumes_Å3": {"Ru": 16.5, "Al": 4.3, "Si": 9.8}}, "ground_state": {"method": "r²SCAN", "program": "our DFT code", "energy_above_hull_meV_per_atom": 5, "magnetic_order": "none"}, "notes_on_the_results": {"notes": ["The remaining notes are on the crystal's structure and ground state.", "The crystal lies 5 meV per atom above another structure of this formula, one from our own calculations in space group R-3m."]}, "run_times": {"this_property": ["Our DFT code, r²SCAN single point with Bader charges (8 atoms, 864 k-points): 24 s on 4 vCPUs (AMD EPYC)."]}}